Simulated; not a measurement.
{"formula": "Ba2Si3O8", "space_group": "P2_1", "property": "orbital make-up of the electronic states", "method": {"name": "r²SCAN, with Löwdin's projections of the states", "program": "our DFT code", "known_error": "In our tests on 61 crystals, our DFT code and VASP agreed within 0.05 eV on a centre and 1 point on a share nine times in ten, but another choice of orbitals often changes a share by 10 to 60% of itself, and typically moves a centre by 0.1 eV, or by 0.3 for an early metal's d and 0.7 for a metal's p."}, "notes": ["Our DFT code projects the states on free atoms' orbitals, made orthogonal by Löwdin's method, and our own script averages over energy, so counts and shares are approximate.", "A shell's centre is the mean energy of the middle 80% of its filled states, over all its element's atoms, and its marks are the means around their 10% and 90% points. Its count includes its share of the bonds, so a formally empty shell has one too.", "What a shell has below the lowest energy that is counted, as in the 2s bands of N, O and F, is left out, so its count can be short.", "Energies are from the valence-band top, and states are counted down to −12 eV, or −17 for Ba 5p. A shell may have gaps between its marks, so its centre is a mean and needn't be a level. Weight in a distant band can pull a mark far out, and the centre too.", "The shares of the highest filled and the lowest empty state are means over any states that are degenerate with them. Those within 0.3 eV can differ, since a flatter band nearby can outweigh that state.", "The empty d shell of Ba is projected on for the shares, and not for the counts.", "The d shell of Ba is wide enough to take in part of the neighbours' states, so its weight in the filled states can be too high.", "These states are calculated without spin–orbit coupling, which would split Ba 5p.", "The remaining notes are on the crystal's structure and ground state.", "The gap in r²SCAN is typically 20 to 30% too narrow, by our tests."], "caution": "Some of these results are doubtful; see the notes after them.", "structure": {"cell": {"a": 12.471, "b": 4.693, "c": 13.992, "beta": 93.49}, "sites": [["Ba", "2a", 0.0819, 0, 0.1108], ["Ba", "2a", 0.083, 0.9548, 0.6113], ["Ba", "2a", 0.356, 0.4677, 0.5308], ["Ba", "2a", 0.3568, 0.4557, 0.0328], ["Si", "2a", 0.1497, 0.0222, 0.3886], ["Si", "2a", 0.1506, 0.9312, 0.8884], ["Si", "2a", 0.2236, 0.4324, 0.7753], ["Si", "2a", 0.2239, 0.5289, 0.2758], ["Si", "2a", 0.4715, 0.5256, 0.812], ["Si", "2a", 0.4749, 0.5269, 0.3123], ["O", "2a", 0.0293, 0.9532, 0.4153], ["O", "2a", 0.0309, 0.0097, 0.9152], ["O", "2a", 0.1409, 0.6032, 0.8424], ["O", "2a", 0.1468, 0.356, 0.3474], ["O", "2a", 0.184, 0.8576, 0.2899], ["O", "2a", 0.1898, 0.1004, 0.7923], ["O", "2a", 0.213, 0.4495, 0.1659], ["O", "2a", 0.2135, 0.4991, 0.6644], ["O", "2a", 0.2352, 0.9541, 0.9787], ["O", "2a", 0.2347, 0.9819, 0.4778], ["O", "2a", 0.3429, 0.49, 0.8272], ["O", "2a", 0.3457, 0.497, 0.3252], ["O", "2a", 0.4649, 0.9469, 0.5887], ["O", "2a", 0.4657, 0.9445, 0.0901], ["O", "2a", 0.4962, 0.8587, 0.7855], ["O", "2a", 0.4987, 0.3593, 0.7136]], "relaxed_in": "r²SCAN", "starting_structure": "a calculated one from the Materials Project"}, "values": {"filled_shells": {"Ba 5p": {"electrons_per_atom": 5.9, "centre_eV": -10.04, "lower_mark_eV": -10.2, "upper_mark_eV": -9.2}, "Si 3p": {"electrons_per_atom": 0.9, "centre_eV": -4.42, "lower_mark_eV": -7.5, "upper_mark_eV": -1.4}, "O 2p": {"electrons_per_atom": 5.2, "centre_eV": -2.46, "lower_mark_eV": -6.4, "upper_mark_eV": -0.5}}, "shares_within_0.3_eV_of_the_valence_band_top_percent": {"O 2p": 93, "Ba 5d": 3, "Si 3p": 1, "the rest": 3}, "shares_within_0.3_eV_of_the_conduction_band_bottom_percent": {"Ba 5d": 5, "O 2p": 3, "Si 3p": 1, "the rest": 91}, "shares_of_the_highest_filled_state_percent": {"O 2p": 95, "Ba 5d": 2, "Si 3p": 1, "the rest": 2}, "shares_of_the_lowest_empty_state_percent": {"Ba 5d": 4, "O 2p": 1, "Si 3p": 1, "the rest": 94}}, "ground_state": {"method": "r²SCAN", "program": "our DFT code", "energy_above_hull_meV_per_atom": 0, "magnetic_order": "none"}, "notes_on_the_results": {"notes": ["The highest energy at which Ba 5p holds most of the states is −9.82 eV, and the next band begins 0.80 eV above that.", "The rest of the states lies in shells that aren't named, such as most elements' outer s, or in no orbital, as between the atoms. At the conduction-band bottom it is so large that the named shells are a poor description. Most metals' empty p shells aren't projected on, so their neighbours' counts and shares take in part of that weight."]}, "run_times": {"this_property": ["Our DFT code, r²SCAN single point with density of states, 2 runs (52 atoms, 54 k-points, 240-point k-mesh for the density of states): 4.8 to 5.5 min each on 16 vCPUs (AMD EPYC).", "Of these, the runs added for the analysis of the shells used 88 vCPU-minutes.", "Of these, the runs added for the analysis of the band edges used 76 vCPU-minutes."]}}